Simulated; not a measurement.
{"series": "Scattering at Al3Sc(100), ending in Al, with adsorbed oxygen", "what_changes": "its amount", "about": "These values are gathered from the members' own records, and the series may have further members that aren't given here. A pair of members is compared in the methods that have both. The methods disagree on it if two put it in opposite orders, each by more than any stated margin, and it's otherwise too close to tell if one is within that margin. Signs are counted likewise. A percentage is null where the mean size is within the margin. Agreement between methods doesn't show that they're right.", "quantities": [{"quantity": "drift_lost", "methods_and_checks": ["Plane-wave PAW DFT in the DFT code gave the probabilities with which the face reflects each Bloch state at the Fermi level of a half-infinite crystal into each other one. Boltzmann's equation then gave what that costs a current along the face, with the crystal's own band velocities and one mean free path for all states. Nothing is fitted. Structures were relaxed in r²SCAN (with rVV10 under a sheet), in cells about 1 nm wide, but for steps and ordered layers. A learned potential first relaxed any defects and roughness, and annealed or melted any cover that was laid at random, which may have ordered. All methods share those structures. Faces and their endings were chosen by their geometry, and not by their energies. drift_lost is 0 for a face that keeps every electron's velocity along it, and 1 for a diffuse one, and it passes 1 where electrons are turned back. One minus it is the specularity that gives a thick film the same resistivity under Fuchs' boundary condition on this crystal's own Fermi surface. That isn't the one that the free-electron formula would fit, nor the share that keeps its wavevector. The added resistivity times the thickness is for one such face on a film that is much thicker than the mean free path, and doesn't depend on that path. Both are means over the current's directions in the face, unless one is named. A point defect's cross-section is the rise in drift_lost over the flat bare face's, times the area for each defect. The atoms are frozen. Left out are roughness on scales beyond the cell, any conduction by surface states or by a covering layer itself, collisions while an electron lingers at the face, and a thin film's own quantised bands. This method missed its lab check. The main method differed from 14 measured rises in resistivity of thin single-crystal films, of 6 elemental metals, by a factor of 1.8 on average (all too low), with a guessed roughness or cover and the other face diffuse. In the one magnet it was over fourfold too low. It differed from 12 measured effects of covering or roughening a face by a factor of 2.0 on average, and on differences between one metal's covers did hardly better than predicting none. Nearly all of those measurements are from one laboratory. No compound has a firm check. Earlier calculations of scattering at faces missed too. For adsorbates in eight small cells, a cutoff of 570 eV, a thicker slab and a denser self-consistent mesh each moved drift_lost by at most 1.5%, four times the summed k-points by at most 3% (but one bare face's by 7%), and a deeper and finer relaxation by at most 6%. Cells 1.5 times as wide moved it by at most 3% for four rough faces and by +13% for an oxidised one, and raised four lone adsorbates' cross-sections by 0 to 23%. A smearing of 0.2 eV can itself change a face's reflections. Quantum wave packets, in tight-binding models fitted to DFT, were run on wide unrelaxed films 4 to 10 nm thick, with a lifetime of 15 fs. Their rise over the bulk's resistivity was the following multiple of this model's for the same finite film: 1.07 to 1.4 for rough Cu(111) and Cu(100), 1.4 to 1.6 for rough Rh(111), 1.6 to 2.4 for rough Mo(100), 0.8 to 0.9 for flat Cu(111), 1.2 to 1.3 for flat Rh(111), and 1.6 to 1.9 for flat Mo(100). On flat Cu(100) they gave a rise of 2 to 4%, where this model gives under 0.5%."], "members": [{"member": "flat and bare", "r²SCAN": 0.018, "PBEsol": 0.019, "LAK": 0.018}, {"member": "one adsorbed O in the cell", "note": "It has one in each 134 Å².", "r²SCAN": 0.278, "PBEsol": 0.291, "LAK": 0.276}, {"member": "about 8 O atoms on each nm², laid at random and annealed", "r²SCAN": 0.75, "PBEsol": 0.749, "LAK": 0.76}, {"member": "about 16 O atoms on each nm², laid at random and annealed", "note": "Its two samples' drift_lost differs by 0.14.", "r²SCAN": 0.594, "PBEsol": 0.599, "LAK": 0.601}], "agreement": {"margin": 0.02, "all methods": {"on_each_member's_sign": {"agree": 3, "disagree": 0, "too_close_to_tell": 1}, "on_each_pair's_order": {"agree": 6, "disagree": 0}}, "PBEsol against r²SCAN": {"on_each_member's_sign": {"agree": 3, "disagree": 0, "too_close_to_tell": 1}, "on_each_pair's_order": {"agree": 6, "disagree": 0}, "mean_difference": 0.0045, "mean_absolute_difference_as_percent_of_the_mean_size": 1.2, "mean_absolute_difference_in_changes_between_members_as_percent_of_their_mean_size": 1.8}, "LAK against r²SCAN": {"on_each_member's_sign": {"agree": 3, "disagree": 0, "too_close_to_tell": 1}, "on_each_pair's_order": {"agree": 6, "disagree": 0}, "mean_difference": 0.00375, "mean_absolute_difference_as_percent_of_the_mean_size": 1.2, "mean_absolute_difference_in_changes_between_members_as_percent_of_their_mean_size": 1.7}}}]}